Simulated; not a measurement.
{"formula": "Ag2CuP4O12", "space_group": "C2/c", "property": "orbital make-up of the electronic states", "method": {"name": "r²SCAN+U (U = 3 eV on Cu), with Löwdin's projections of the states", "program": "our DFT code", "known_error": "In our tests on eleven compounds of Cr to Ni, VASP's U, which acts on other orbitals than our DFT code's, gave the d states 1 to 9 points more of the valence edge, in one made the lowest empty state another band's, and moved the d states' centre up by up to 0.4 eV and the anion's p down by up to 0.6 in the five where those were compared, while another choice of orbitals often changes a share by 10 to 60% of itself."}, "notes": ["Our DFT code projects the states on free atoms' orbitals, made orthogonal by Löwdin's method, and our own script averages over energy, so counts and shares are approximate.", "A shell's centre is the mean energy of the middle 80% of its filled states, over all its element's atoms, and its marks are the means around their 10% and 90% points. Its count includes its share of the bonds, so a formally empty shell has one too.", "Energies are from the valence-band top, and states are counted down to −12 eV. A shell may have gaps between its marks, so its centre is a mean and needn't be a level. Weight in a distant band can pull a mark far out, and the centre too.", "The U lowers the filled states of the shell that it acts on and raises the empty ones, so these figures depend on its size.", "The shares of the highest filled and the lowest empty state are means over any states that are degenerate with them. Those within 0.3 eV can differ, since a flatter band nearby can outweigh that state.", "The rest of the states lies in shells that aren't named, such as most elements' outer s, or in no orbital, as between the atoms. Most metals' empty p shells aren't projected on, so their neighbours' counts and shares take in part of that weight.", "The remaining notes are on the crystal's structure and ground state.", "In our tests on ten oxides and oxychlorides of divalent Cu, the gap in r²SCAN with a U missed measured ones by 0.4 eV on average, and was from 1.0 too narrow to 0.4 too wide.", "r²SCAN+U can choose the wrong magnetic order, or give one to a crystal that really has none.", "Where Cu is beyond divalent, the gap and the moments can be false: r²SCAN with a U gave both to LaCuO₃, whose films are paramagnetic metals (Wang et al., arXiv:2504.07369, 2025)."], "caution": "Some of these results are doubtful; see the notes after them.", "values": {"filled_shells": {"Ag 4d": {"electrons_per_atom": 9.9, "centre_eV": -1.14, "lower_mark_eV": -2.9, "upper_mark_eV": -0.3}, "Cu 3d": {"electrons_per_atom": 9.1, "centre_eV": -4.22, "lower_mark_eV": -6.6, "upper_mark_eV": -2.2}, "P 3p": {"electrons_per_atom": 1.0, "centre_eV": -6.91, "lower_mark_eV": -10.5, "upper_mark_eV": -3.2}, "O 2p": {"electrons_per_atom": 4.9, "centre_eV": -4.49, "lower_mark_eV": -8.1, "upper_mark_eV": -2.0}}, "shares_within_0.3_eV_of_the_valence_band_top_percent": {"Ag 4d": 74, "O 2p": 21, "P 3p": 1, "the rest": 4}, "shares_within_0.3_eV_of_the_conduction_band_bottom_percent": {"Cu 3d": 73, "O 2p": 19, "P 3p": 2, "the rest": 6}, "shares_of_the_highest_filled_state_percent": {"Ag 4d": 67, "O 2p": 29, "P 3p": 1, "the rest": 2}, "shares_of_the_lowest_empty_state_percent": {"Cu 3d": 73, "O 2p": 18, "P 3p": 2, "the rest": 6}, "other_spins_edge_below_the_valence_band_top_eV": 0.0, "other_spins_edge_above_the_conduction_band_bottom_eV": 1.67, "top_and_bottom_have_opposite_spins": true}, "structure": {"cell": {"a": 9.57, "b": 13.157, "c": 7.773, "beta": 95.61}, "sites": [["Ag", "8f", 0.1656, 0.1557, 0.1788], ["Cu", "4e", 0, 0.6387, 0.25], ["P", "8f", 0.1061, 0.1484, 0.6264], ["P", "8f", 0.1324, 0.4251, 0.1692], ["O", "4e", 0, 0.3762, 0.25], ["O", "4e", 0, 0.9017, 0.25], ["O", "8f", 0.0586, 0.1237, 0.4437], ["O", "8f", 0.1118, 0.4629, 0.6442], ["O", "8f", 0.1299, 0.2579, 0.6772], ["O", "8f", 0.1624, 0.3604, 0.0208], ["O", "8f", 0.2463, 0.0861, 0.6743]], "relaxed_in": "r²SCAN+U (U = 3 eV on Cu)", "starting_structure": "a calculated one from the Materials Project"}, "ground_state": {"method": "r²SCAN+U", "program": "our DFT code", "energy_above_hull_meV_per_atom": 0, "magnetic_order": "ferromagnetic", "kind_of_order_is_decided_in_this_method": false}, "notes_on_the_results": {"notes": ["What a shell has below the lowest energy that is counted, as in the 2s bands of N, O and F, is left out, so its count can be short. That limit may run through a band here, so the marks and centres of P 3p may depend on it.", "The remaining notes are on the crystal's structure and ground state.", "The magnetic order is undecided, since the lowest states are too close to rank with confidence.", "The electrons with a U may settle in several states, and this is the lowest that a search found in this cell."]}, "run_times": {"this_property": ["Our DFT code, r²SCAN+U single point with density of states (38 atoms, 4×4×4 k-mesh, 7×7×7 k-mesh for the density of states, spin-polarised): 3.1 min on 16 vCPUs (AMD EPYC)."]}}